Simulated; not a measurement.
{"formula": "BaY2CuO5", "space_group": "Pnma", "property": "the electronic and static permittivities, Born charges and optical vibrations at Γ", "method": {"name": "the dielectric response, starting from the crystal as relaxed in PBE", "program": "Our DFT code and perhaps", "run_in": "PBE", "as_run": ["Our DFT code calculated the response to a field by perturbation theory in PBE, for the relaxed crystal, in its magnetic order and averaged over that order's domains."], "by_quantity": ["birefringence: PBE, of the electrons alone, at long wavelengths; in size", "refractive index: PBE, of the electrons alone, at long wavelengths"], "in_general": "Perturbation theory gives the electronic permittivity and, except in most magnets, the Born charges. Where it can't take the ground state's functional, another stands in. Harmonic vibrations give the ions' part. Against measurements, r²SCAN's electronic permittivity was typically 5% off (HSE06's 2%), at worst 31% high or 66% low, and the top frequency 3%. Across 120 crystals, r²SCAN's static permittivity was typically 4% off below 20, and 21% above. Our DFT code gives the electrons' response and force constants. A repeat uses VASP. Our own scripts take slopes where runs give only forces or Berry phases, impose symmetry and sum rules, find the modes, and apply Gonze and Lee's formulas.", "caveats": ["In our tests r²SCAN's ε∞ was 7% above measurement in GaAs, but 29% in Cu₂O, whose band edge has d states."]}, "caution": "Some of these results are doubtful; see the notes after them.", "values": {"electronic_permittivity": 6.24, "static_permittivity": null, "refractive_index": 2.499, "birefringence": 0.468, "lowest_optical_vibration_at_Γ_in_cm⁻¹": null, "highest_vibration_at_Γ_without_the_longitudinal_shift_in_cm⁻¹": null, "highest_vibration_at_Γ_with_the_longitudinal_shift_in_cm⁻¹": null}, "structure": {"cell": {"a": 12.23, "b": 5.695, "c": 7.239}, "sites": [["Ba", "4c", 0.0949, 0.25, 0.0677], ["Y", "4c", 0.2133, 0.25, 0.6125], ["Y", "4c", 0.4262, 0.25, 0.8959], ["Cu", "4c", 0.3389, 0.25, 0.2805], ["O", "4c", 0.4013, 0.25, 0.5838], ["O", "8d", 0.0683, 0.506, 0.6611], ["O", "8d", 0.2282, 0.0039, 0.3546]], "relaxed_in": "PBE", "starting_structure": "a measured one from the Crystallography Open Database"}, "notes_on_the_results": {"notes": ["Our DFT code calculated the response to a field by perturbation theory in PBE, for the relaxed crystal, in its magnetic order and averaged over that order's domains.", "Electronic permittivity ε∞, with the ions held: 6.77 along a, 7.12 along b and 4.84 along c, with a mean of 6.24. Well below the gap and above the vibrations, the mean gives a refractive index of 2.499, and the birefringence is 0.468. In PBE, whose gaps are usually too narrow, the least direct gap is only 0.87 eV, so the index and the figures that follow from it may be too large. In our tests r²SCAN's ε∞ was 7% above measurement in GaAs, but 29% in Cu₂O, whose band edge has d states.", "Born charges in e, as means over directions, with their range over an element's sites: Ba +2.82, Y +3.66 to +4.15, Cu +1.49, O −2.64 to −2.36.", "The run for the vibrations at Γ was stopped at our time limit, so neither they nor the static permittivity are given."], "on_the_method": {"caveats": ["In PBE, whose gaps are usually too narrow, the least direct gap is only 0.87 eV, so the index and the figures that follow from it may be too large."]}}, "run_times": {"this_calculation": ["Our DFT code, PBE DFPT Γ-point phonons, permittivity and Born charges with their ground state, unfinished (72 atoms, 32 k-points, spin-polarised): 20 h on 32 vCPUs (Intel Xeon).", "Our DFT code, PBE DFPT permittivity and Born charges with their ground state (72 atoms, 32 k-points, 144-point k-mesh for the field's response in a reduced basis, spin-polarised): 40 min on 32 vCPUs (AMD EPYC).", "Together these used 661 vCPU-hours."]}}